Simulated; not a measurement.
{"formula": "Sc2GaSb", "space_group": "Cmcm", "property": "relaxed structure and formation energy", "method": {"name": "r²SCAN", "program": "dft", "known_error": "On compounds other than oxides and halides in our tests, it missed measured formation enthalpies by 0.06 eV per atom and volumes by 1.6% on average. Its competing phases and elements may have used any of our builds. Put on one zero, their energies agreed within 0.13 meV per atom in nine of ten, but about one magnetic run in fifty ended in another state."}, "notes": ["A learned potential took the relaxation's first steps, and DFT finished it. No distortion of lower symmetry was looked for, except any that an order of spins or orbitals brings, so the crystal may be unstable against one.", "The values with spin–orbit coupling rest on a further run, with no atom moved. All the others leave it out.", "The hull is built from a list of measured and predicted phases of these elements, in the same method. Most of those were relaxed by a learned potential and then loosely by DFT, which in a few left the potential's cell as it was.", "In our tests the cohesive energies of 22 transition metals missed by 0.4 eV per atom on average, and a compound carries its elements' errors in proportion.", "The states at the Fermi level are averaged over about 0.1 eV.", "A label such as Sc1 counts that element's sites, in the structure's order.", "The formation energy is relative to hcp Sc (ferromagnetic in r²SCAN, unlike the real metal; the moments lower that metal by about 40 meV per Sc atom), α-Ga and rhombohedral Sb.", "Our list of phases has no other structure of this formula, so none was compared."], "values": {"formation_energy_eV_per_atom": -0.867, "energy_above_hull_meV_per_atom": 41, "cohesive_energy_eV_per_atom": 4.23, "band_gap_eV": 0.0, "states_at_fermi_level_per_eV_per_atom": 0.38, "unenhanced_sommerfeld_coefficient_mJ_per_K2_per_mol_of_atoms": 0.91, "density_g_per_cm3": 5.12, "volume_Å3_per_atom": 22.84, "magnetic_order": "none", "formation_energy_with_spin_orbit_eV_per_atom": -0.868, "band_gap_with_spin_orbit_eV": 0.0, "states_at_fermi_level_with_spin_orbit_per_eV_per_atom": 0.39, "dimensions_of_bonding": 3, "is_polar": false, "nearest_neighbours_Å": {"Ga–Ga": 2.61, "Sc–Sb": 2.84}, "neighbours": {"Sc1": "1 Sb at 2.84 Å, 6 Ga (4 at 2.93 and 2 at 2.96 Å) and 2 Sc at 3.25 Å", "Sc2": "5 Sb (4 at 2.90 and 1 at 2.97 Å) and 1 Ga at 3.02 Å", "Ga": "2 Ga at 2.61 Å (101° apart) and 7 Sc (4 at 2.93, 2 at 2.96 and 1 at 3.02 Å)", "Sb": "6 Sc (1 at 2.84, 4 at 2.90 and 1 at 2.97 Å) [octahedron, angles 85 to 95°]"}, "shortest_distances_of_other_pairs_Å": {"Sb–Sb": 3.96}, "lowest_mixture_of_other_formulas": [{"formula": "Sc5Ga2Sb2", "space_group": "Cmce", "share_of_atoms": 0.5, "formation_energy_eV_per_atom": -0.903, "structure_is_from": "Alexandria"}, {"formula": "ScSb", "space_group": "Fm-3m", "share_of_atoms": 0.278, "formation_energy_eV_per_atom": -1.121, "structure_is_from": "the Materials Project"}, {"formula": "Sc3Ga5", "space_group": "Pnma", "share_of_atoms": 0.222, "formation_energy_eV_per_atom": -0.655, "structure_is_from": "the Materials Project"}], "energy_above_that_mixture_meV_per_atom": 41}, "structure": {"cell": {"a": 4.155, "b": 21.854, "c": 4.024}, "sites": [["Sc", "4c", 0, 0.0583, 0.25], ["Sc", "4c", 0, 0.324, 0.25], ["Ga", "4c", 0, 0.4621, 0.25], ["Sb", "4c", 0, 0.1882, 0.25]], "relaxed_in": "r²SCAN", "before_relaxation": {"source": "a calculated one from the Alexandria database", "space_group": "Cmcm", "cell": {"a": 4.148, "b": 21.907, "c": 4.037}, "sites": [["Sc", "4c", 0, 0.0593, 0.25], ["Sc", "4c", 0, 0.3254, 0.25], ["Ga", "4c", 0, 0.4617, 0.25], ["Sb", "4c", 0, 0.1899, 0.25]]}}, "notes_on_the_results": {"notes": ["No lower state came from starting with parallel or opposed spins."]}, "run_times": {"relaxation_and_ground_state": ["The learned potential PET-MAD, first guess at the structure, which DFT may not use (8 atoms): 13 s on 4 vCPUs (AMD EPYC).", "r²SCAN single point, 10 runs (8 atoms): from 9 s (200 k-points, light settings) to 26 s (243 k-points, spin-polarised, light settings) on 4 vCPUs (AMD EPYC), summing to 2.6 min.", "r²SCAN single point, 4 runs (16 atoms, spin-polarised, light settings): from 9 s (98 k-points) to 18 s (135 k-points) on 16 vCPUs (AMD EPYC), summing to 56 s.", "r²SCAN relaxation (8 atoms, 243 k-points, 5 steps): 7 s on 16 vCPUs (AMD EPYC).", "r²SCAN single point with band energies (8 atoms, 240 k-points, bands at 212 k-points): 9 s on 16 vCPUs (AMD EPYC).", "r²SCAN single point with density of states (8 atoms, 100 k-points, 800-point k-mesh for the density of states): 21 s on 4 vCPUs (AMD EPYC).", "r²SCAN+SOC single point with density of states (8 atoms, 100 k-points, 800-point k-mesh for the density of states): 19 s on 16 vCPUs (AMD EPYC).", "Together these used 37 vCPU-minutes."]}}